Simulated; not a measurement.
{"formula": "TlFe2SnO6", "space_group": "P1", "property": "Mössbauer parameters", "of": {"nucleus": "119Sn"}, "method": {"name": "r²SCAN", "program": "dft", "known_error": "In our tests its isomer shifts missed 27 measured ones by 0.12 mm/s on average, and its splittings were typically a quarter off, and too large for tin(II)."}, "notes": ["The parameters are for atoms at rest. Velocities are for the γ ray of 23.87 keV. They are calculated without the U, on the structure and in the magnetic order that r²SCAN+U gave. The splitting has the sign of eQVzz, for the excited level's tabulated quadrupole moment Q of −132 mb (Stone, IAEA, INDC(NDS)-0833, 2021).", "The hyperfine field rests on the calculated magnetic order, leaves out its orbital and dipolar parts, and isn't given as a value. At Sb in Pd₂MnSb it was 15% too large (Phys. Rev. C 13, OSTI 7362589).", "The isomer shift is against CaSnO₃ or SnO₂, from the density at the nucleus by a straight line that is fitted to the measured shifts of 27 sites. How well it ranks similar crystals hasn't been tested.", "Spin–orbit coupling is left out, which can move the gradients at and beside Tl and Sn. In our tests it moved some heavy elements' by next to nothing, and Bi's in Bi₂Se₃ by over half.", "The gradients are those of the magnetic state, whose order, uneven filling of the orbitals or slight distortion can give a site a gradient or an asymmetry that the structure's symmetry forbids.", "The remaining notes are on the crystal's structure and ground state.", "r²SCAN+U can choose the wrong magnetic order, or give one to a crystal that really has none."], "caution": "The crystal's structure or ground state is in some doubt; see the notes after the results.", "values": {"sites": {"Sn": {"isomer_shift_mm_per_s": 0.33, "quadrupole_splitting_mm_per_s": -0.32, "Vzz_1e21_V_per_m2": 3.74, "asymmetry": 0.49, "Vzz_axis": "at 66° to its shortest bond (to O)", "contact_hyperfine_field_T": null}}}, "structure": {"cell": {"a": 5.339, "b": 5.394, "c": 5.621, "alpha": 91.35, "beta": 117.68, "gamma": 119.36}, "sites": [["Tl", "1a", 0, 0, 0], ["Fe", "1a", 0.4345, 0.2114, 0.6592], ["Fe", "1a", 0.4516, 0.7234, 0.1798], ["Sn", "1a", 0.0278, 0.5127, 0.5457], ["O", "1a", 0.2524, 0.4473, 0.3618], ["O", "1a", 0.2696, 0.3493, 0.8558], ["O", "1a", 0.5046, 0.9109, 0.8633], ["O", "1a", 0.558, 0.1096, 0.3736], ["O", "1a", 0.9123, 0.7988, 0.3689], ["O", "1a", 0.9473, 0.589, 0.8663]], "relaxed_in": "r²SCAN+U (U = 2.5 eV on Fe)", "starting_structure": "a calculated one from the Alexandria database"}, "ground_state": {"method": "r²SCAN+U", "program": "dft", "energy_above_hull_meV_per_atom": 125, "magnetic_order": "ferrimagnetic"}, "notes_on_the_results": {"notes": ["At Sn the calculation gives a contact hyperfine field of +15.5 T, counted as positive along the crystal's net spin moment.", "By Löwdin's projections, Sn's valence shell holds 0.87 s and 1.49 p electrons, of which the p orbital along the axis of Vzz holds 0.49 electrons, and the two across it 0.50 each on average. These counts move charge from anions to cations, so they compare only between sites with like neighbours, and to about 0.03 electron. In our tests an imbalance of under 0.2 electron followed the gradient poorly. In a few test crystals an s electron was worth about +3.6 mm/s of shift, and a p electron −0.4.", "The remaining notes are on the crystal's structure and ground state.", "The electrons with a U may settle in several states, and this is the lowest that a search found in this cell.", "The crystal comes out as a metal with its U, which suits insulators: a U favours moments, and an order of charges or orbitals that would open a gap can be missed."]}, "run_times": {"this_property": ["r²SCAN single point (10 atoms, 100 k-points, spin-polarised): 7.3 min on 4 vCPUs (Intel Xeon).", "r²SCAN single point, 2 runs (10 atoms, 9×9×9 k-mesh, spin-polarised): 2.9 to 3.3 min each on 16 vCPUs (Intel Xeon).", "r²SCAN single point with electric field gradients, 2 runs (10 atoms, spin-polarised): 6.2 min (1,584 k-points) and 6.8 min (15×15×15 k-mesh) on 16 vCPUs.", "Together these used 5.6 vCPU-hours."]}}